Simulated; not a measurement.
{"formula": "Hf2N2Se", "space_group": "P6_3/mmc", "property": "Raman spectrum", "method": {"name": "harmonic modes at Γ, from force constants, Born charges and Raman tensors by perturbation theory in r²SCAN, with Placzek's formula for a powder's areas at 532 nm and 300 K, off resonance", "program": "Our DFT code, with our own scripts for the modes, their symmetries and their areas", "known_error": "In our tests on 40 insulators, half of 110 measured Raman lines were met within 1.4%, and nine in ten within 7%; the line of largest area was the one that is measured strongest in 8 of 10 crystals (whose spectra we took from memory), and no efficiency was set against a measured one."}, "notes": ["Strongest means of largest area. Widths aren't calculated, and a narrow line may stand taller.", "Only a few kinds of bond are examined in naming a mode's motion, so it may also stretch others.", "The values leave out spin–orbit coupling."], "caution": "Some of these results are doubtful; see the notes after them.", "values": {"lines_allowed_by_symmetry": 7, "strongest_line_cm-1": 593, "strongest_line_percent_of_area": 34, "strongest_line_efficiency_1e-9_per_cm_per_sr": 1100, "total_efficiency_1e-9_per_cm_per_sr": 3200, "lines": [{"frequency_cm-1": 101, "symmetry": "E2g", "area_percent_of_strongest": 40, "kinetic_energy_and_motion": "Hf 60%, Se 38%"}, {"frequency_cm-1": 119, "symmetry": "E1g", "area_percent_of_strongest": 33, "kinetic_energy_and_motion": "Hf 98%"}, {"frequency_cm-1": 151, "symmetry": "E2g", "area_percent_of_strongest": 60, "kinetic_energy_and_motion": "Se 62%, Hf 38%"}, {"frequency_cm-1": 200, "symmetry": "A1g", "area_percent_of_strongest": 35, "kinetic_energy_and_motion": "Hf 100%"}, {"frequency_cm-1": 592, "symmetry": "E1g", "area_percent_of_strongest": "<1", "kinetic_energy_and_motion": "N 98%; stretches Hf–N"}, {"frequency_cm-1": 593, "symmetry": "E2g", "area_percent_of_strongest": 100, "kinetic_energy_and_motion": "N 98%; stretches Hf–N"}, {"frequency_cm-1": 596, "symmetry": "A1g", "area_percent_of_strongest": 30, "kinetic_energy_and_motion": "N 100%; stretches Hf–N"}], "optical_modes_by_where_symmetry_allows_them": {"Raman": "2A1g + 2E1g + 3E2g", "infrared": "2A2u + 2E1u", "neither Raman nor infrared": "3B1g + 2B2u + 2E2u"}, "mean_electronic_permittivity": 8.58}, "structure": {"cell": {"a": 3.616, "c": 13.185}, "sites": [["Hf", "4f", "1/3", "2/3", 0.0981], ["N", "4f", "1/3", "2/3", 0.5659], ["Se", "2b", 0, 0, 0.25]], "relaxed_in": "r²SCAN", "starting_structure": "a calculated one from the Open Quantum Materials Database"}, "ground_state": {"method": "r²SCAN", "program": "our DFT code", "energy_above_hull_meV_per_atom": 0, "magnetic_order": "none"}, "notes_on_the_results": {"notes": ["With a least direct gap of only 2.20 eV in r²SCAN, the Raman strengths are rough, and in our test a gap of 1.2 eV gave ZnO the wrong strongest line. They grow fast as a gap narrows, so any error in the gap shows in them, and a laser of 2.33 eV that is near the real gap, or above it, gives other strengths, by resonance.", "A separate calculation of its harmonic spectrum, by frozen waves, found no imaginary mode at its own wavevectors.", "The remaining notes are on the crystal's structure and ground state.", "An estimate puts this formula's other structure higher. It rests on a stored DFT result in VASP's r²SCAN+rVV10, shifted by a fit to the scale of our DFT code's r²SCAN. Only the shift depends on a structure that a learned potential relaxed.", "At its size, the gap in r²SCAN is typically 20 to 40% too narrow, by our tests, and can be under half the real one."]}, "run_times": {"this_property": ["Our DFT code, r²SCAN DFPT Γ-point phonons, permittivity and Born charges with their ground state (10 atoms, 128 k-points, further k-points of its own for the field's response): 25 s on 16 vCPUs (AMD EPYC).", "Our DFT code, r²SCAN DFPT Raman tensors and χ⁽²⁾ with their ground state (10 atoms, 98 k-points, further k-points of its own for the field's response): 1.8 min on 16 vCPUs (Intel Xeon).", "Together these used 35 vCPU-minutes."]}}